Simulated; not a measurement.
{"formula": "CsRb2Ga9", "space_group": "I-4m2", "property": "effective masses", "method": {"name": "r²SCAN without spin–orbit coupling or phonons, as the bare bands' conductivity masses, averaged over each edge's carriers at 300 K", "program": "The DFT code and BoltzTraP2 26.3.1", "known_error": "In our tests against HSE06 with spin–orbit coupling, r²SCAN's mean masses were 8% off for the electrons of 12 semiconductors and 13% off for the holes of nine, which were mostly too light."}, "notes": ["A carrier's mass is the harmonic mean over directions.", "The distance to the next band is the least at one k-point, among the states within 0.1 eV of the edge.", "Coordinates of k are in the reciprocal axes of the conventional cell."], "caution": "The crystal's structure or ground state is in some doubt; see the notes after the results.", "values": {"electron_mass_mₑ": 0.52, "electron_masses_by_direction_mₑ": {"in the ab plane": 0.5, "along c": 0.57}, "electron_density_of_states_mass_mₑ": 1.1, "effective_density_of_conduction_states_at_300_K_per_cm3": 2.8e+19, "conduction_bottom_at": "zone-boundary point k = (0.5, 0.5, 0)", "distance_to_the_next_conduction_band_eV": 0.48, "hole_mass_mₑ": 0.24, "hole_masses_by_direction_mₑ": {"in the ab plane": 0.17, "along c": 1.0}, "hole_density_of_states_mass_mₑ": 2.3, "effective_density_of_valence_states_at_300_K_per_cm3": 8.9e+19, "valence_top_at": "near k = (0.38, 0.38, 0)", "distance_to_the_next_valence_band_eV": 0.43}, "structure": {"cell": {"a": 6.306, "c": 15.162}, "sites": [["Cs", "2a", 0, 0, 0], ["Rb", "4f", 0, 0.5, 0.1281], ["Ga", "2b", 0, 0, 0.5], ["Ga", "8i", 0.2074, 0, 0.2246], ["Ga", "8i", 0.3061, 0, 0.3898]], "relaxed_in": "r²SCAN", "starting_structure": "a calculated one from the Open Quantum Materials Database"}, "ground_state": {"method": "r²SCAN", "program": "dft", "energy_above_hull_meV_per_atom": 4, "magnetic_order": "none"}, "notes_on_the_results": {"notes": ["The valence band comes within 0.02 eV of its top at a point near k = (0.39, 0.08, 1) too.", "The remaining notes are on the crystal's structure and ground state.", "In r²SCAN, a gap as narrow as this crystal's is often half the real one, or less."]}, "run_times": {"this_property": ["r²SCAN single point with band energies, 2 runs (12 atoms, 75 k-points): 14 s (bands at 1 k-point) and 32 s (bands at 27 k-points) on 4 vCPUs (Intel Xeon).", "r²SCAN single point with band energies, 5 runs (12 atoms, 75 k-points): from 13 s (bands at 257 k-points) to 27 s (bands at 320 k-points) on 16 vCPUs, summing to 1.7 min.", "BoltzTraP2, band interpolation and Boltzmann transport (12 atoms, 4 bands, 679 irreducible k-points): 14 s on 4 vCPUs (AMD EPYC).", "Together these used 31 vCPU-minutes."]}}